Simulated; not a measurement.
{"series": "H beside Sn on the Zn site of amorphous InGaZn₄O₇ in a stack of amorphous Al₂O₃ on amorphous InGaZn₄O₇, by its depth at interface 1, amorphous InGaZn₄O₇ under amorphous Al₂O₃", "what_changes": "its depth, and with it the local bonds and strain, which differ from site to site", "about": "These values are gathered from the members' own records, and the series may have further members that aren't given here. A pair of members is compared in the methods that have both. The methods disagree on it if two put it in opposite orders, each by more than any stated margin, and it's otherwise too close to tell if one is within that margin. Signs are counted likewise. A percentage is null where the mean size is within the margin. Agreement between methods doesn't show that they're right.", "quantities": [{"quantity": "the binding energy against the free atoms or radicals, in eV, with the Fermi level at mid-gap in amorphous InGaZn₄O₇", "methods_and_checks": ["Plane-wave PAW DFT, with waves that fade out about a cutoff of 510 eV and end at 561, the one k-point (¼, ¼, ¼) and 0.01 eV of Gaussian smearing. The meta-GGA r²SCAN and the screened hybrid HSE06 each relaxed all the atoms, at a fixed lattice. The learned potential PET-MAD proposed the forms. Each defect is in its lowest held charge, and a group such as OH is whole unless a note says otherwise. A layer's band edges are calculated apart, in the same functional on a k-mesh, and lined up by the potential at its inner atoms. They are the bulk material's, and lack a thin layer's confinement, though a monolayer's are those of the lone sheet. A crystal's have r²SCAN's shift from spin–orbit coupling, which nothing else has, and a glass's lie in the tails of its bands. Against 10 measured activation energies of H₂'s reaction with dangling bonds and of the H's loss, with zero-point terms, HSE06 was 0.35 eV off on average (16% of their size). That missed our marks, but beat predicting no change between like cases. The others' mean misses were: HISS 0.36 eV (17%), r²SCAN 0.39 eV (18%). At the Si and Ge of a channel, its barriers counted from H₂ in the gas were on average 0.33 eV too low (21%), and its energies to free an H atom 0.48 eV too high (18%). Some of the measured barriers count from H₂ dissolved in the oxide, which could move that first error by 0.1 eV (6%) either way. Those are all in Si, SiGe, SiC or SiO₂, and no other material's, passivant's or step's energy was checked. r²SCAN's anharmonic X–H stretches were on average 2.6% from 12 measured ones, some of them on free surfaces. That failed our check, as it did no better between like cases than predicting no change. Against 10 measured levels of dangling bonds at Si and SiC under SiO₂, HSE06 was 0.58 eV off on average (28% of the gap). That failed our check, as it did no better between like cases than predicting no change. On Si its +1/0 levels were on average 0.31 eV too low (28%), and its 0/−1 levels 0.13 eV too high (12%). On SiC those of a C adatom over a second-layer C, which may not be the measured centre, were 2.01 eV too high (62%). Against 46 measured levels of main-group defects in bulk crystals, placed in the middle of such stacks' channels, HSE06 gave a value for 43, and was 0.13 eV off on average (7% of the gap). That missed our marks, but beat predicting no change between like cases. Against 24 measured levels of transition metals placed likewise, HSE06 was 0.18 eV off on average (13% of the gap). That passed our check. Against 9 measured levels in insulators, which are less surely assigned, HSE06 gave a value for 7, and was 0.54 eV off on average (8% of the insulator's calculated gap), mostly too low. That missed our marks, but beat predicting no change between like cases. Against 36 measured valence offsets at insulators, HSE06 was 0.73 eV off on average (36% of their size), mostly too low. That missed our marks, but beat predicting no change between like cases. HSE06's isotropic hyperfine couplings were a median of 22% from 9 measured ones. That missed our marks, but beat predicting no change between like cases."], "members": [{"member": "at a depth of 0.3 Å (Zn34, which was bonded to five O)", "note": "At mid-gap HSE06 has the charge +2 when bare, and +3 with the passivant.", "HSE06": 3.58, "HISS": 3.7, "r²SCAN": 3.32}, {"member": "at a depth of 2.3 Å (Zn45, which was bonded to five O)", "note": "At mid-gap HSE06 has the charge +2 when bare, and +3 with the passivant.", "HSE06": 3.45, "HISS": 3.46, "r²SCAN": 3.2}, {"member": "at a depth of 6.8 Å (Zn40, which was bonded to four O)", "note": "At mid-gap HSE06 has the charge +2 when bare, and +3 with the passivant. With the passivant: In charge +2 the atoms ended in different forms in HSE06 and r²SCAN, so part of their difference is one of structure.", "HSE06": 3.49, "HISS": 3.58, "r²SCAN": 3.17}], "agreement": {"margin": 0.05, "all methods": {"on_each_member's_sign": {"agree": 3, "disagree": 0}, "on_each_pair's_order": {"agree": 2, "disagree": 0, "too_close_to_tell": 1}}, "HISS against HSE06": {"on_each_member's_sign": {"agree": 3, "disagree": 0}, "on_each_pair's_order": {"agree": 2, "disagree": 0, "too_close_to_tell": 1}, "mean_difference": 0.0733, "mean_absolute_difference_as_percent_of_the_mean_size": 2.1, "mean_absolute_difference_in_changes_between_members_as_percent_of_their_mean_size": 84.6}, "r²SCAN against HSE06": {"on_each_member's_sign": {"agree": 3, "disagree": 0}, "on_each_pair's_order": {"agree": 2, "disagree": 0, "too_close_to_tell": 1}, "mean_difference": -0.277, "mean_absolute_difference_as_percent_of_the_mean_size": 7.9, "mean_absolute_difference_in_changes_between_members_as_percent_of_their_mean_size": 53.8}}}, {"quantity": "the energy that passivation takes up, in eV, with atoms exchanged with their elements and the Fermi level at mid-gap in amorphous InGaZn₄O₇", "methods_and_checks": ["Plane-wave PAW DFT, with waves that fade out about a cutoff of 510 eV and end at 561, the one k-point (¼, ¼, ¼) and 0.01 eV of Gaussian smearing. The meta-GGA r²SCAN and the screened hybrid HSE06 each relaxed all the atoms, at a fixed lattice. The learned potential PET-MAD proposed the forms. Each defect is in its lowest held charge, and a group such as OH is whole unless a note says otherwise. A layer's band edges are calculated apart, in the same functional on a k-mesh, and lined up by the potential at its inner atoms. They are the bulk material's, and lack a thin layer's confinement, though a monolayer's are those of the lone sheet. A crystal's have r²SCAN's shift from spin–orbit coupling, which nothing else has, and a glass's lie in the tails of its bands. Against 10 measured activation energies of H₂'s reaction with dangling bonds and of the H's loss, with zero-point terms, HSE06 was 0.35 eV off on average (16% of their size). That missed our marks, but beat predicting no change between like cases. The others' mean misses were: HISS 0.36 eV (17%), r²SCAN 0.39 eV (18%). At the Si and Ge of a channel, its barriers counted from H₂ in the gas were on average 0.33 eV too low (21%), and its energies to free an H atom 0.48 eV too high (18%). Some of the measured barriers count from H₂ dissolved in the oxide, which could move that first error by 0.1 eV (6%) either way. Those are all in Si, SiGe, SiC or SiO₂, and no other material's, passivant's or step's energy was checked. r²SCAN's anharmonic X–H stretches were on average 2.6% from 12 measured ones, some of them on free surfaces. That failed our check, as it did no better between like cases than predicting no change. Against 10 measured levels of dangling bonds at Si and SiC under SiO₂, HSE06 was 0.58 eV off on average (28% of the gap). That failed our check, as it did no better between like cases than predicting no change. On Si its +1/0 levels were on average 0.31 eV too low (28%), and its 0/−1 levels 0.13 eV too high (12%). On SiC those of a C adatom over a second-layer C, which may not be the measured centre, were 2.01 eV too high (62%). Against 46 measured levels of main-group defects in bulk crystals, placed in the middle of such stacks' channels, HSE06 gave a value for 43, and was 0.13 eV off on average (7% of the gap). That missed our marks, but beat predicting no change between like cases. Against 24 measured levels of transition metals placed likewise, HSE06 was 0.18 eV off on average (13% of the gap). That passed our check. Against 9 measured levels in insulators, which are less surely assigned, HSE06 gave a value for 7, and was 0.54 eV off on average (8% of the insulator's calculated gap), mostly too low. That missed our marks, but beat predicting no change between like cases. Against 36 measured valence offsets at insulators, HSE06 was 0.73 eV off on average (36% of their size), mostly too low. That missed our marks, but beat predicting no change between like cases. HSE06's isotropic hyperfine couplings were a median of 22% from 9 measured ones. That missed our marks, but beat predicting no change between like cases."], "members": [{"member": "at a depth of 0.3 Å (Zn34, which was bonded to five O)", "note": "At mid-gap HSE06 has the charge +2 when bare, and +3 with the passivant.", "HSE06": -1.32, "HISS": -1.44}, {"member": "at a depth of 2.3 Å (Zn45, which was bonded to five O)", "note": "At mid-gap HSE06 has the charge +2 when bare, and +3 with the passivant."}, {"member": "at a depth of 6.8 Å (Zn40, which was bonded to four O)", "note": "At mid-gap HSE06 has the charge +2 when bare, and +3 with the passivant. With the passivant: In charge +2 the atoms ended in different forms in HSE06 and r²SCAN, so part of their difference is one of structure.", "HISS": -1.32}]}, {"quantity": "the level +3/+2 with the passivant, in eV over the valence edge of amorphous InGaZn₄O₇", "methods_and_checks": ["Plane-wave PAW DFT, with waves that fade out about a cutoff of 510 eV and end at 561, the one k-point (¼, ¼, ¼) and 0.01 eV of Gaussian smearing. The meta-GGA r²SCAN and the screened hybrid HSE06 each relaxed all the atoms, at a fixed lattice. The learned potential PET-MAD proposed the forms. Each defect is in its lowest held charge, and a group such as OH is whole unless a note says otherwise. A layer's band edges are calculated apart, in the same functional on a k-mesh, and lined up by the potential at its inner atoms. They are the bulk material's, and lack a thin layer's confinement, though a monolayer's are those of the lone sheet. A crystal's have r²SCAN's shift from spin–orbit coupling, which nothing else has, and a glass's lie in the tails of its bands. Against 10 measured activation energies of H₂'s reaction with dangling bonds and of the H's loss, with zero-point terms, HSE06 was 0.35 eV off on average (16% of their size). That missed our marks, but beat predicting no change between like cases. The others' mean misses were: HISS 0.36 eV (17%), r²SCAN 0.39 eV (18%). At the Si and Ge of a channel, its barriers counted from H₂ in the gas were on average 0.33 eV too low (21%), and its energies to free an H atom 0.48 eV too high (18%). Some of the measured barriers count from H₂ dissolved in the oxide, which could move that first error by 0.1 eV (6%) either way. Those are all in Si, SiGe, SiC or SiO₂, and no other material's, passivant's or step's energy was checked. r²SCAN's anharmonic X–H stretches were on average 2.6% from 12 measured ones, some of them on free surfaces. That failed our check, as it did no better between like cases than predicting no change. Against 10 measured levels of dangling bonds at Si and SiC under SiO₂, HSE06 was 0.58 eV off on average (28% of the gap). That failed our check, as it did no better between like cases than predicting no change. On Si its +1/0 levels were on average 0.31 eV too low (28%), and its 0/−1 levels 0.13 eV too high (12%). On SiC those of a C adatom over a second-layer C, which may not be the measured centre, were 2.01 eV too high (62%). Against 46 measured levels of main-group defects in bulk crystals, placed in the middle of such stacks' channels, HSE06 gave a value for 43, and was 0.13 eV off on average (7% of the gap). That missed our marks, but beat predicting no change between like cases. Against 24 measured levels of transition metals placed likewise, HSE06 was 0.18 eV off on average (13% of the gap). That passed our check. Against 9 measured levels in insulators, which are less surely assigned, HSE06 gave a value for 7, and was 0.54 eV off on average (8% of the insulator's calculated gap), mostly too low. That missed our marks, but beat predicting no change between like cases. Against 36 measured valence offsets at insulators, HSE06 was 0.73 eV off on average (36% of their size), mostly too low. That missed our marks, but beat predicting no change between like cases. HSE06's isotropic hyperfine couplings were a median of 22% from 9 measured ones. That missed our marks, but beat predicting no change between like cases."], "members": [{"member": "at a depth of 0.3 Å (Zn34, which was bonded to five O)", "note": "In HSE06 these two charges are never the lowest together.", "HSE06": 2.52, "HISS": 3.17, "TASK": 1.99, "r²SCAN": 1.61}, {"member": "at a depth of 2.3 Å (Zn45, which was bonded to five O)", "note": "In HSE06 these two charges are never the lowest together.", "HSE06": 3.04, "HISS": 3.64, "TASK": 2.65}, {"member": "at a depth of 6.8 Å (Zn40, which was bonded to four O)", "note": "In HSE06 these two charges are never the lowest together. With the passivant: In charge +2 the atoms ended in different forms in HSE06 and r²SCAN, so part of their difference is one of structure.", "HSE06": 3.03, "HISS": 3.57, "TASK": 2.43, "r²SCAN": 2.29}], "agreement": {"margin": 0.05, "HISS against HSE06": {"on_each_member's_sign": {"agree": 3, "disagree": 0}, "on_each_pair's_order": {"agree": 2, "disagree": 0, "too_close_to_tell": 1}, "mean_difference": 0.597, "mean_absolute_difference_as_percent_of_the_mean_size": 20.8, "mean_absolute_difference_in_changes_between_members_as_percent_of_their_mean_size": 21.2}, "TASK against HSE06": {"on_each_member's_sign": {"agree": 3, "disagree": 0}, "on_each_pair's_order": {"agree": 2, "disagree": 0, "too_close_to_tell": 1}, "mean_difference": -0.507, "mean_absolute_difference_as_percent_of_the_mean_size": 17.7, "mean_absolute_difference_in_changes_between_members_as_percent_of_their_mean_size": 40.4}, "r²SCAN against HSE06": {"on_each_member's_sign": {"agree": 2, "disagree": 0}, "on_each_pair's_order": {"agree": 1, "disagree": 0}, "mean_difference": -0.825, "mean_absolute_difference_as_percent_of_the_mean_size": 29.7, "mean_absolute_difference_in_changes_between_members_as_percent_of_their_mean_size": 33.3}}}, {"quantity": "the level +3/+1 with the passivant, in eV over the valence edge of amorphous InGaZn₄O₇", "methods_and_checks": ["Plane-wave PAW DFT, with waves that fade out about a cutoff of 510 eV and end at 561, the one k-point (¼, ¼, ¼) and 0.01 eV of Gaussian smearing. The meta-GGA r²SCAN and the screened hybrid HSE06 each relaxed all the atoms, at a fixed lattice. The learned potential PET-MAD proposed the forms. Each defect is in its lowest held charge, and a group such as OH is whole unless a note says otherwise. A layer's band edges are calculated apart, in the same functional on a k-mesh, and lined up by the potential at its inner atoms. They are the bulk material's, and lack a thin layer's confinement, though a monolayer's are those of the lone sheet. A crystal's have r²SCAN's shift from spin–orbit coupling, which nothing else has, and a glass's lie in the tails of its bands. Against 10 measured activation energies of H₂'s reaction with dangling bonds and of the H's loss, with zero-point terms, HSE06 was 0.35 eV off on average (16% of their size). That missed our marks, but beat predicting no change between like cases. The others' mean misses were: HISS 0.36 eV (17%), r²SCAN 0.39 eV (18%). At the Si and Ge of a channel, its barriers counted from H₂ in the gas were on average 0.33 eV too low (21%), and its energies to free an H atom 0.48 eV too high (18%). Some of the measured barriers count from H₂ dissolved in the oxide, which could move that first error by 0.1 eV (6%) either way. Those are all in Si, SiGe, SiC or SiO₂, and no other material's, passivant's or step's energy was checked. r²SCAN's anharmonic X–H stretches were on average 2.6% from 12 measured ones, some of them on free surfaces. That failed our check, as it did no better between like cases than predicting no change. Against 10 measured levels of dangling bonds at Si and SiC under SiO₂, HSE06 was 0.58 eV off on average (28% of the gap). That failed our check, as it did no better between like cases than predicting no change. On Si its +1/0 levels were on average 0.31 eV too low (28%), and its 0/−1 levels 0.13 eV too high (12%). On SiC those of a C adatom over a second-layer C, which may not be the measured centre, were 2.01 eV too high (62%). Against 46 measured levels of main-group defects in bulk crystals, placed in the middle of such stacks' channels, HSE06 gave a value for 43, and was 0.13 eV off on average (7% of the gap). That missed our marks, but beat predicting no change between like cases. Against 24 measured levels of transition metals placed likewise, HSE06 was 0.18 eV off on average (13% of the gap). That passed our check. Against 9 measured levels in insulators, which are less surely assigned, HSE06 gave a value for 7, and was 0.54 eV off on average (8% of the insulator's calculated gap), mostly too low. That missed our marks, but beat predicting no change between like cases. Against 36 measured valence offsets at insulators, HSE06 was 0.73 eV off on average (36% of their size), mostly too low. That missed our marks, but beat predicting no change between like cases. HSE06's isotropic hyperfine couplings were a median of 22% from 9 measured ones. That missed our marks, but beat predicting no change between like cases."], "members": [{"member": "at a depth of 0.3 Å (Zn34, which was bonded to five O)", "HSE06": 1.96, "HISS": 2.51, "TASK": 1.37, "r²SCAN": 1.12}, {"member": "at a depth of 2.3 Å (Zn45, which was bonded to five O)", "HSE06": 2.6, "HISS": 3.16, "TASK": 2.04, "r²SCAN": 1.71}, {"member": "at a depth of 6.8 Å (Zn40, which was bonded to four O)", "note": "With the passivant: In charge +2 the atoms ended in different forms in HSE06 and r²SCAN, so part of their difference is one of structure.", "HSE06": 2.39, "HISS": 2.9, "TASK": 1.7, "r²SCAN": 1.52}], "agreement": {"margin": 0.05, "HISS against HSE06": {"on_each_member's_sign": {"agree": 3, "disagree": 0}, "on_each_pair's_order": {"agree": 3, "disagree": 0}, "mean_difference": 0.54, "mean_absolute_difference_as_percent_of_the_mean_size": 23.3, "mean_absolute_difference_in_changes_between_members_as_percent_of_their_mean_size": 7.8}, "TASK against HSE06": {"on_each_member's_sign": {"agree": 3, "disagree": 0}, "on_each_pair's_order": {"agree": 3, "disagree": 0}, "mean_difference": -0.613, "mean_absolute_difference_as_percent_of_the_mean_size": 26.5, "mean_absolute_difference_in_changes_between_members_as_percent_of_their_mean_size": 20.3}, "r²SCAN against HSE06": {"on_each_member's_sign": {"agree": 3, "disagree": 0}, "on_each_pair's_order": {"agree": 3, "disagree": 0}, "mean_difference": -0.867, "mean_absolute_difference_as_percent_of_the_mean_size": 37.4, "mean_absolute_difference_in_changes_between_members_as_percent_of_their_mean_size": 7.8}}}, {"quantity": "the level +2/+1 with the passivant, in eV over the valence edge of amorphous InGaZn₄O₇", "methods_and_checks": ["Plane-wave PAW DFT, with waves that fade out about a cutoff of 510 eV and end at 561, the one k-point (¼, ¼, ¼) and 0.01 eV of Gaussian smearing. The meta-GGA r²SCAN and the screened hybrid HSE06 each relaxed all the atoms, at a fixed lattice. The learned potential PET-MAD proposed the forms. Each defect is in its lowest held charge, and a group such as OH is whole unless a note says otherwise. A layer's band edges are calculated apart, in the same functional on a k-mesh, and lined up by the potential at its inner atoms. They are the bulk material's, and lack a thin layer's confinement, though a monolayer's are those of the lone sheet. A crystal's have r²SCAN's shift from spin–orbit coupling, which nothing else has, and a glass's lie in the tails of its bands. Against 10 measured activation energies of H₂'s reaction with dangling bonds and of the H's loss, with zero-point terms, HSE06 was 0.35 eV off on average (16% of their size). That missed our marks, but beat predicting no change between like cases. The others' mean misses were: HISS 0.36 eV (17%), r²SCAN 0.39 eV (18%). At the Si and Ge of a channel, its barriers counted from H₂ in the gas were on average 0.33 eV too low (21%), and its energies to free an H atom 0.48 eV too high (18%). Some of the measured barriers count from H₂ dissolved in the oxide, which could move that first error by 0.1 eV (6%) either way. Those are all in Si, SiGe, SiC or SiO₂, and no other material's, passivant's or step's energy was checked. r²SCAN's anharmonic X–H stretches were on average 2.6% from 12 measured ones, some of them on free surfaces. That failed our check, as it did no better between like cases than predicting no change. Against 10 measured levels of dangling bonds at Si and SiC under SiO₂, HSE06 was 0.58 eV off on average (28% of the gap). That failed our check, as it did no better between like cases than predicting no change. On Si its +1/0 levels were on average 0.31 eV too low (28%), and its 0/−1 levels 0.13 eV too high (12%). On SiC those of a C adatom over a second-layer C, which may not be the measured centre, were 2.01 eV too high (62%). Against 46 measured levels of main-group defects in bulk crystals, placed in the middle of such stacks' channels, HSE06 gave a value for 43, and was 0.13 eV off on average (7% of the gap). That missed our marks, but beat predicting no change between like cases. Against 24 measured levels of transition metals placed likewise, HSE06 was 0.18 eV off on average (13% of the gap). That passed our check. Against 9 measured levels in insulators, which are less surely assigned, HSE06 gave a value for 7, and was 0.54 eV off on average (8% of the insulator's calculated gap), mostly too low. That missed our marks, but beat predicting no change between like cases. Against 36 measured valence offsets at insulators, HSE06 was 0.73 eV off on average (36% of their size), mostly too low. That missed our marks, but beat predicting no change between like cases. HSE06's isotropic hyperfine couplings were a median of 22% from 9 measured ones. That missed our marks, but beat predicting no change between like cases."], "members": [{"member": "at a depth of 0.3 Å (Zn34, which was bonded to five O)", "note": "In HSE06 these two charges are never the lowest together.", "HSE06": 1.4, "HISS": 1.86, "TASK": 0.75, "r²SCAN": 0.64}, {"member": "at a depth of 2.3 Å (Zn45, which was bonded to five O)", "note": "In HSE06 these two charges are never the lowest together.", "HSE06": 2.17, "HISS": 2.67, "TASK": 1.43}, {"member": "at a depth of 6.8 Å (Zn40, which was bonded to four O)", "note": "In HSE06 these two charges are never the lowest together. With the passivant: In charge +2 the atoms ended in different forms in HSE06 and r²SCAN, so part of their difference is one of structure.", "HSE06": 1.75, "HISS": 2.23, "TASK": 0.96, "r²SCAN": 0.74}], "agreement": {"margin": 0.05, "HISS against HSE06": {"on_each_member's_sign": {"agree": 3, "disagree": 0}, "on_each_pair's_order": {"agree": 3, "disagree": 0}, "mean_difference": 0.48, "mean_absolute_difference_as_percent_of_the_mean_size": 27.1, "mean_absolute_difference_in_changes_between_members_as_percent_of_their_mean_size": 5.2}, "TASK against HSE06": {"on_each_member's_sign": {"agree": 3, "disagree": 0}, "on_each_pair's_order": {"agree": 3, "disagree": 0}, "mean_difference": -0.727, "mean_absolute_difference_as_percent_of_the_mean_size": 41.0, "mean_absolute_difference_in_changes_between_members_as_percent_of_their_mean_size": 18.2}, "r²SCAN against HSE06": {"on_each_member's_sign": {"agree": 2, "disagree": 0}, "on_each_pair's_order": {"agree": 1, "disagree": 0}, "mean_difference": -0.885, "mean_absolute_difference_as_percent_of_the_mean_size": 56.2, "mean_absolute_difference_in_changes_between_members_as_percent_of_their_mean_size": 71.4}}}]}